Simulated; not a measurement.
{"formula": "C16H9NO2S", "space_group": "P-1", "property": "spin–orbit splittings at the band edges", "method": {"name": "r²SCAN with spin–orbit coupling", "program": "dft", "known_error": "In our tests on 11 semiconductors with no atom heavier than tellurium, r²SCAN's split-off energies were typically 5% under the measured ones (in Carrier and Wei, arXiv:cond-mat/0403409), while its gaps are usually too narrow, and its spin splittings have had only one test against measurement (Sakano et al., arXiv:1205.3005)."}, "notes": ["The bands, and so the gap, were made self-consistent with spin–orbit coupling, with no atom moved.", "The crystal has an inversion, which with time reversal keeps every level twofold, so no band's spins are split.", "Coordinates of k are in the reciprocal axes of the conventional cell.", "The remaining notes are on the crystal's structure and ground state.", "In a crystal of molecules, the gap in r²SCAN+rVV10 was typically 35 to 45% narrower than by G₀W₀ in our tests."], "values": {"r²SCAN_gap_without_the_coupling_eV": 2.39, "r²SCAN_gap_with_the_coupling_eV": 2.39, "valence_top_at": "zone-boundary point k = (0.5, 0.5, 0)", "conduction_bottom_at": "zone-boundary point k = (0, 0.5, 0)", "valence_spin_splitting_meV": 0, "valence_spin_splitting_coefficient_α_eV_Å": 0, "conduction_spin_splitting_meV": 0, "conduction_spin_splitting_coefficient_α_eV_Å": 0}, "structure": {"cell": {"a": 8.013, "b": 8.649, "c": 9.007, "alpha": 92.31, "beta": 82.42, "gamma": 82.64}, "sites": [["C", "2i", 0.009, 0.1546, 0.2815], ["C", "2i", 0.0371, 0.7362, 0.9549], ["C", "2i", 0.0846, 0.7426, 0.8001], ["C", "2i", 0.105, 0.1648, 0.974], ["C", "2i", 0.1368, 0.6255, 0.0364], ["C", "2i", 0.1506, 0.0567, 0.2097], ["C", "2i", 0.1979, 0.0617, 0.0559], ["C", "2i", 0.2658, 0.4759, 0.2261], ["C", "2i", 0.2804, 0.4373, 0.4993], ["C", "2i", 0.3247, 0.4297, 0.0778], ["C", "2i", 0.3316, 0.3976, 0.3463], ["C", "2i", 0.3557, 0.3545, 0.6065], ["C", "2i", 0.4546, 0.2969, 0.0377], ["C", "2i", 0.4592, 0.2707, 0.3042], ["C", "2i", 0.4658, 0.8144, 0.5886], ["C", "2i", 0.4827, 0.2286, 0.562], ["H", "2i", 0.0284, 0.8489, 0.5984], ["H", "2i", 0.1454, 0.1701, 0.8546], ["H", "2i", 0.1962, 0.6669, 0.7467], ["H", "2i", 0.1809, 0.5347, 0.5318], ["H", "2i", 0.2249, 0.9759, 0.2724], ["H", "2i", 0.3082, 0.9855, 0.0009], ["H", "2i", 0.3192, 0.3875, 0.7249], ["H", "2i", 0.3685, 0.9122, 0.6254], ["H", "2i", 0.4596, 0.835, 0.3525], ["O", "2i", 0.4845, 0.7755, 0.8426], ["O", "2i", 0.4869, 0.7561, 0.0872], ["N", "2i", 0.2522, 0.5137, 0.9731], ["S", "2i", 0.1108, 0.6332, 0.234]], "relaxed_in": "r²SCAN+rVV10", "starting_structure": "a measured one from the Crystallography Open Database"}, "ground_state": {"method": "r²SCAN+rVV10", "program": "dft", "energy_above_hull_meV_per_atom": 226, "magnetic_order": "none"}, "notes_on_the_results": {"notes": ["Without the coupling, neither edge is a threefold level that lies clear of the other bands, so no split-off energy is given.", "The remaining notes are on the crystal's structure and ground state.", "Its volume ends 6% smaller than in the measured structure from which it began. The calculation leaves out thermal and zero-point expansion."]}, "run_times": {"this_property": ["r²SCAN single point, 2 runs (58 atoms): 12 s (16 k-points) and 16 s (72 k-points) on 16 vCPUs.", "r²SCAN single point with band energies, 3 runs (58 atoms, 16 k-points): from 18 s (bands at 15 k-points) to 32 s (bands at 78 k-points) on 16 vCPUs (Intel Xeon), summing to 74 s.", "r²SCAN+SOC single point with band energies (58 atoms, 16 k-points, with a search for the band edges over many further k-points): 33 s on 16 vCPUs (Intel Xeon).", "Together these used 36 vCPU-minutes."]}}